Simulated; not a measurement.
{"formula": "TbTm3(PO4)4", "space_group": "Cm", "property": "relaxed structure and formation energy", "method": {"name": "r²SCAN", "program": "our DFT code", "known_error": "On compounds of trivalent lanthanides with 4f in the core in our tests, it missed measured volumes by 1.5% and five formation enthalpies by 0.1 eV per atom on average. Its competing phases and elements may have used any of our builds. Put on one zero, their energies agreed within 0.13 meV per atom in nine of ten, but about one magnetic run in fifty ended in another state."}, "notes": ["A learned potential took the relaxation's first steps, and DFT finished it. No distortion of lower symmetry was looked for, except any that an order of spins or orbitals brings, so the crystal may be unstable against one.", "The hull is built from a list of measured and predicted phases of these elements, in the same method. Most of those were relaxed by a learned potential and then loosely by DFT, which in a few left the potential's cell as it was.", "A label such as Tm1 counts that element's sites, in the structure's order.", "Our list of phases has no other structure of this formula, so none was compared.", "Tb and Tm are calculated as trivalent, with their 4f electrons held in the core, so those moments and levels are left out. Their PAW files are pslibrary's, regenerated with an added f projector that was set by agreement with VASP.", "The gap in r²SCAN is usually too narrow, unless a real 4f level lies inside it."], "caution": "Some of these results are doubtful; see the notes after them.", "values": {"formation_energy_eV_per_atom": -3.337, "energy_above_hull_meV_per_atom": 2, "band_gap_eV": 6.94, "density_g_per_cm3": 6.23, "volume_Å3_per_atom": 11.62, "magnetic_order_without_4f_moments": "none", "dimensions_of_bonding": 3, "is_polar": true, "nearest_neighbours_Å": {"P–O": 1.54, "Tm–O": 2.26, "Tb–O": 2.29}, "neighbours": {"Tb": "8 O (2 at 2.29, 2 at 2.30 and 4 at 2.38 Å) [distorted TbO₈ triangular dodecahedron]", "Tm1, Tm2 and Tm3": "8 O at 2.26 to 2.36 Å [distorted TmO₈ triangular dodecahedron]", "P1, P2, P3 and P4": "4 O at 1.54 Å", "O1, O6, O7, O8, O10 and O12": "1 P at 1.54 Å, 1 Tb at 2.29 to 2.38 Å and 1 Tm at 2.28 to 2.35 Å", "O2, O3, O4, O5, O9 and O11": "1 P at 1.54 Å and 2 Tm at 2.26 to 2.36 Å"}, "shortest_distances_of_other_pairs_Å": {"Tm–Tm": 3.72, "Tb–Tm": 3.73}, "lowest_mixture_of_other_formulas": [{"formula": "TmPO4", "space_group": "I4_1/amd", "share_of_atoms": 0.75, "formation_energy_eV_per_atom": -3.347, "structure_is_from": "the Materials Project"}, {"formula": "TbPO4", "space_group": "I4_1/amd", "share_of_atoms": 0.25, "formation_energy_eV_per_atom": -3.314, "structure_is_from": "the Materials Project"}], "energy_above_that_mixture_meV_per_atom": 2}, "structure": {"cell": {"a": 9.075, "b": 6.835, "c": 9.075, "beta": 97.72}, "sites": [["Tb", "2a", 0.0002, 0, 0.0001], ["Tm", "2a", 0.125, 0, 0.6242], ["Tm", "2a", 0.5002, 0, 0.5002], ["Tm", "2a", 0.6254, 0, 0.126], ["P", "2a", 0.252, 0, 0.2516], ["P", "2a", 0.3762, 0, 0.8733], ["P", "2a", 0.7484, 0, 0.7486], ["P", "2a", 0.8742, 0, 0.3769], ["O", "2a", 0.2076, 0, 0.8793], ["O", "2a", 0.2444, 0, 0.4202], ["O", "2a", 0.3832, 0, 0.7047], ["O", "2a", 0.4208, 0, 0.2441], ["O", "2a", 0.7055, 0, 0.3839], ["O", "2a", 0.7399, 0, 0.9172], ["O", "2a", 0.8803, 0, 0.2082], ["O", "2a", 0.9167, 0, 0.7399], ["O", "4b", 0.1677, 0.3237, 0.6681], ["O", "4b", 0.1722, 0.1771, 0.1717], ["O", "4b", 0.4559, 0.3241, 0.4568], ["O", "4b", 0.4566, 0.1745, 0.9555]], "relaxed_in": "r²SCAN", "before_relaxation": {"source": "a guess, made by putting other elements into another crystal's structure, and relaxing or resizing it with learned potentials", "space_group": "Cm", "cell": {"a": 9.125, "b": 6.88, "c": 9.124, "beta": 97.87}, "sites": [["Tb", "2a", 0, 0, 0], ["Tm", "2a", 0.125, 0, 0.6241], ["Tm", "2a", 0.5002, 0, 0.5003], ["Tm", "2a", 0.6253, 0, 0.126], ["P", "2a", 0.2518, 0, 0.2516], ["P", "2a", 0.3759, 0, 0.8736], ["P", "2a", 0.7485, 0, 0.7486], ["P", "2a", 0.8741, 0, 0.3767], ["O", "2a", 0.2077, 0, 0.8791], ["O", "2a", 0.2449, 0, 0.4201], ["O", "2a", 0.3827, 0, 0.7054], ["O", "2a", 0.4205, 0, 0.2448], ["O", "2a", 0.7058, 0, 0.3834], ["O", "2a", 0.7405, 0, 0.9171], ["O", "2a", 0.8799, 0, 0.2081], ["O", "2a", 0.9167, 0, 0.7408], ["O", "4b", 0.1677, 0.3244, 0.6678], ["O", "4b", 0.1717, 0.1763, 0.1714], ["O", "4b", 0.456, 0.3249, 0.4569], ["O", "4b", 0.4565, 0.1739, 0.9557]]}}, "notes_on_the_results": {"notes": ["Through its 8 O, Tb shares edges with 4 Tm and 2 P, and corners with 4 P. Through its 8 O, Tm1 shares edges with 1 Tb, 3 Tm and 2 P, and corners with 4 P. Through its 8 O, Tm2 shares edges with 4 Tm and 2 P, and corners with 4 P. Through its 8 O, Tm3 shares edges with 3 Tb, 1 Tm and 2 P, and corners with 4 P. Through their 4 O, P1 and P3 each share edges with 1 Tb and 1 Tm, and corners with 4 Tm. Through its 4 O, P2 shares edges with 2 Tm, and corners with 3 Tb and 1 Tm. Through its 4 O, P4 shares edges with 2 Tm, and corners with 1 Tb and 3 Tm.", "The formation energy is relative to hcp Tb (taken without spin, though weak 5d moments would lower that metal by about 20 meV per atom in r²SCAN with 4f frozen), hcp Tm (taken without spin, though weak 5d moments would lower that metal by about 25 meV per atom in r²SCAN with 4f frozen), black P (measured enthalpies usually start from red P or else from white P, which lies higher) and O₂ molecules.", "The relaxed crystal is itself among the listed phases, one built by analogy with a form of Gd₃TbP₄O₁₆.", "Holding 4f in the core leaves false steps in formation energy from one lanthanide to the next. In our tests against measurement, and relative to La₂O₃, the sesquioxides in plain r²SCAN are bound too weakly by 0.4 eV for each Pr, 0.25 for Nd and 0.1 for Sm, and too strongly by up to 0.1 for Tb to Er and 0.2 for Tm. Gd's and Lu's, with 4f in the valence, are 0.15 and 0.2 too weak on that scale. The steps are smaller in alloys. The energy above the hull mostly cancels these steps. A frozen 4f shell overstates the lanthanides' contraction. In our r²SCAN tests against measured cells, insulators' volumes were typically 2% too large with Pr or Nd and 1 to 2% too small with Dy to Tm, against 0.5% too large with Y, La or Lu. Tb's filled 4f level can really lie above the anions' bands, and narrow the gap greatly. Tb₂O₃'s measured optical gap is 3.8 eV (quoted by Gillen et al., arXiv:1208.0503), while in our test HSE06 gave 5.1 with Tb's 4f shell frozen. Tm's empty 4f level may really lie below the conduction band, and narrow the gap.", "No moments survive from a start with parallel spins.", "Whether the band gap is direct is left open, since the calculated cell is nearly 2 copies of a smaller one, whose bands it folds together."]}, "run_times": {"relaxation_and_ground_state": ["The learned potential PET-OMat, first guess at the structure, which DFT may not use (24 atoms): 14 s on 4 vCPUs (AMD EPYC).", "Our DFT code, r²SCAN single point (24 atoms, 32 k-points, spin-polarised): 44 s on 4 vCPUs (Intel Xeon).", "Our DFT code, r²SCAN single point (24 atoms, 128 k-points): 23 s on 16 vCPUs (Intel Xeon).", "Our DFT code, r²SCAN relaxation (24 atoms, 32 k-points, 5 steps): 12 s on 16 vCPUs (Intel Xeon).", "Our DFT code, r²SCAN single point with band energies (24 atoms, 32 k-points, bands at 75 k-points): 20 s on 16 vCPUs (Intel Xeon).", "Our DFT code, r²SCAN single point with band energies (24 atoms, 32 k-points, bands at 20 k-points): 41 s on 4 vCPUs (Intel Xeon).", "Together these used 21 vCPU-minutes."]}}